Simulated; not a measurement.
{"material": "amorphous Ca₀.₆Sr₀.₄O₁ on GaN", "family": "amorphous insulators on GaN and silicon carbide", "design": {"channel": "GaN", "host": "Ca", "guest": "Sr", "share": 0.4, "nitrogen": 0}, "what": "one cell of amorphous Ca₀.₆Sr₀.₄O₁", "formula": "Ca33Sr22O55", "method": "Quenched from the melt with the learned potential PET-MAD, which also gave the vibrations, and relaxed with its cell in r²SCAN (our DFT code). The gap with vibrations is from one snapshot, so its difference from the gap at rest is noisy. A gap is at Γ. It passes over one filled level for every 20 anions, and up to as many empty ones that are spread over fewer than ten atoms. The optical permittivity is from r²SCAN in VASP.", "check_against_measurements": {"summary": "Barriers for holes were compared with 18 photoemission values from three groups, mostly of simple oxides on GaN. A change of insulator within one group's values was 0.63 eV off, against 1.03 eV for predicting no change, but among the metal oxides alone it was hardly better than predicting no change. Barriers for electrons failed the same check (1.6 eV off, no better than no change), and oxynitrides, the interface's own dipole and the other properties are unchecked.", "properties": {"barrier for holes": {"bar": "missed, with an error in a change of 0.63 eV, where 0.5 was allowed and predicting no change gives 1.03", "least_change_taken_as_resolved": "0.65 eV"}}, "failed": {"barrier for electrons": "an error in a change of 1.63 eV, against a bar of 0.50 and 1.60 for predicting no change"}}, "known_limit": "Against 12 measured cases on GaN and SiC, ten of this method's conduction edges were within about 0.8 eV, as often high as low. MgO's was about 3 eV too low, and that of an oxide of Al and Ti 1.5 eV too high. So a change in the barrier for electrons between insulators was no better than predicting none.", "caveats": ["By our own rule, a cell is partly crystallised if its cations' strongest Bragg peak is over half a perfect crystal's. Glassy ones have 0.15 to 0.4 of it, and some lie between.", "The hybrid's gaps of these glasses can miss those of real films by about 2 eV either way. Silica's is 9.9 eV against a measured 8.9 (Afanas'ev and Stesmans, 2000), and MgO's barriers on GaN are 2.3 eV for holes and 0.1 for electrons, against a measured 1.2 and 2.8 (Supardan and colleagues, 2019)."], "quench_ps": 13.8, "partly_crystallised": false, "gap_ev": {"r2scan": 2.516, "hse06": 3.428, "dielectric_dependent_pbe0": 4.638, "dielectric_dependent_pbe0_with_vibrations": 4.387}, "cations": {"Ca": {"anions_around": 4.636, "median_bond_angstrom": 2.315}, "Sr": {"anions_around": 5.182, "median_bond_angstrom": 2.515}}, "largest_force_left_ev_angstrom": 0.059, "structure_from_learned_potential": {"lattice_angstrom": [[12.716, 0.0, 0.0], [0.0, 12.716, 0.0], [0.0, 0.0, 12.716]], "sites_fractional": [["Ca", 0.9856, 0.3786, 0.4178], ["O", 0.724, 0.8676, 0.9669], ["Sr", 0.5724, 0.2612, 0.5166], ["Ca", 0.0354, 0.9842, 0.0553], ["Ca", 0.6371, 0.2386, 0.0071], ["Sr", 0.0929, 0.0388, 0.7916], ["Sr", 0.09, 0.6721, 0.9277], ["Ca", 0.7316, 0.7381, 0.5976], ["Ca", 0.8791, 0.1684, 0.5088], ["O", 0.1212, 0.3991, 0.2878], ["Ca", 0.576, 0.2649, 0.7896], ["O", 0.3831, 0.064, 0.1914], ["Sr", 0.7622, 0.7068, 0.0662], ["Ca", 0.546, 0.0124, 0.2429], ["Ca", 0.3148, 0.2001, 0.8149], ["Ca", 0.3978, 0.366, 0.017], ["O", 0.6407, 0.3694, 0.6596], ["Sr", 0.1942, 0.2081, 0.285], ["Ca", 0.2401, 0.8505, 0.6951], ["O", 0.2743, 0.731, 0.581], ["O", 0.6095, 0.0911, 0.1023], ["O", 0.8689, 0.4119, 0.2872], ["O", 0.5962, 0.6286, 0.2034], ["Ca", 0.3714, 0.4254, 0.7322], ["O", 0.0244, 0.3972, 0.0475], ["O", 0.0619, 0.546, 0.7877], ["Ca", 0.5414, 0.7493, 0.3333], ["O", 0.0378, 0.5171, 0.5287], ["O", 0.9134, 0.3603, 0.8089], ["O", 0.4683, 0.22, 0.9248], ["O", 0.3939, 0.8019, 0.2415], ["O", 0.5552, 0.3539, 0.1394], ["O", 0.9329, 0.7368, 0.9916], ["Sr", 0.8169, 0.8429, 0.3222], ["Sr", 0.0285, 0.7679, 0.1686], ["Ca", 0.1841, 0.1941, 0.0165], ["O", 0.2762, 0.3684, 0.8828], ["Sr", 0.963, 0.2787, 0.1777], ["O", 0.4364, 0.8594, 0.9512], ["O", 0.2854, 0.2891, 0.1284], ["Ca", 0.8259, 0.4019, 0.9621], ["O", 0.8691, 0.6685, 0.2442], ["Sr", 0.2453, 0.4469, 0.4243], ["O", 0.0767, 0.1287, 0.1455], ["Sr", 0.6366, 0.5121, 0.5405], ["Ca", 0.4238, 0.6474, 0.5433], ["Sr", 0.4601, 0.7066, 0.0732], ["Sr", 0.0605, 0.2849, 0.6828], ["Sr", 0.1146, 0.0778, 0.5211], ["O", 0.9062, 0.3323, 0.5735], ["Ca", 0.9559, 0.527, 0.1519], ["O", 0.7136, 0.1412, 0.5839], ["O", 0.6226, 0.4206, 0.3706], ["Ca", 0.1922, 0.8334, 0.4528], ["O", 0.1514, 0.8335, 0.8375], ["O", 0.7787, 0.8738, 0.7113], ["Ca", 0.688, 0.0278, 0.4463], ["O", 0.6472, 0.3983, 0.9083], ["Sr", 0.167, 0.5776, 0.642], ["O", 0.018, 0.1973, 0.3902], ["O", 0.9504, 0.1002, 0.6582], ["O", 0.481, 0.551, 0.6792], ["O", 0.1185, 0.7335, 0.3395], ["Ca", 0.3119, 0.2462, 0.5687], ["O", 0.1175, 0.6074, 0.1142], ["O", 0.205, 0.1496, 0.6658], ["O", 0.8628, 0.7615, 0.4886], ["Sr", 0.9744, 0.641, 0.4084], ["O", 0.7595, 0.5844, 0.6763], ["Ca", 0.1925, 0.4458, 0.1309], ["Ca", 0.8691, 0.8495, 0.8734], ["Ca", 0.6116, 0.5029, 0.0474], ["Ca", 0.0893, 0.3982, 0.8868], ["O", 0.3367, 0.2775, 0.3995], ["O", 0.8163, 0.2404, 0.0592], ["Ca", 0.2634, 0.8911, 0.9563], ["Sr", 0.5914, 0.812, 0.8578], ["O", 0.0831, 0.2159, 0.8682], ["Ca", 0.0009, 0.0381, 0.3001], ["O", 0.3745, 0.5312, 0.1197], ["Ca", 0.9189, 0.5021, 0.6778], ["O", 0.4337, 0.2607, 0.6836], ["O", 0.5988, 0.6452, 0.9392], ["O", 0.7332, 0.1786, 0.8368], ["Ca", 0.7882, 0.2932, 0.6972], ["Sr", 0.4456, 0.0517, 0.0083], ["O", 0.1688, 0.9934, 0.3623], ["Ca", 0.7796, 0.0517, 0.7279], ["O", 0.915, 0.9394, 0.1786], ["O", 0.7827, 0.5139, 0.0883], ["Sr", 0.2666, 0.6595, 0.2443], ["O", 0.6403, 0.8972, 0.3328], ["O", 0.2581, 0.0624, 0.92], ["Sr", 0.7001, 0.291, 0.2541], ["O", 0.601, 0.1512, 0.3532], ["Ca", 0.2742, 0.9366, 0.2269], ["Sr", 0.4394, 0.2335, 0.2434], ["Sr", 0.9285, 0.9034, 0.5831], ["O", 0.8674, 0.0059, 0.4269], ["Ca", 0.7443, 0.5396, 0.2691], ["Ca", 0.9078, 0.193, 0.9038], ["Ca", 0.4874, 0.4946, 0.2658], ["O", 0.1683, 0.8769, 0.0994], ["O", 0.2435, 0.4036, 0.6133], ["O", 0.3776, 0.5732, 0.3828], ["Sr", 0.7767, 0.0211, 0.0588], ["O", 0.5873, 0.6967, 0.4971], ["O", 0.9299, 0.0141, 0.9114], ["O", 0.1163, 0.9098, 0.595], ["Ca", 0.6277, 0.5294, 0.7865]]}, "structure_after_r2scan": {"lattice_angstrom": [[12.463, 0.053, -0.059], [0.053, 13.106, 0.049], [-0.059, 0.049, 12.593]], "sites_fractional": [["Ca", 0.988, 0.381, 0.4202], ["O", 0.7235, 0.8672, 0.9719], ["Sr", 0.5695, 0.2639, 0.5128], ["Ca", 0.0391, 0.9912, 0.057], ["Ca", 0.6393, 0.2406, 0.0102], ["Sr", 0.093, 0.0398, 0.7936], ["Sr", 0.088, 0.6647, 0.9262], ["Ca", 0.73, 0.7378, 0.6002], ["Ca", 0.8773, 0.1703, 0.5074], ["O", 0.1261, 0.3941, 0.2869], ["Ca", 0.5745, 0.266, 0.7909], ["O", 0.3827, 0.0642, 0.1887], ["Sr", 0.7577, 0.7033, 0.0647], ["Ca", 0.5504, 0.0203, 0.2451], ["Ca", 0.3112, 0.1982, 0.8145], ["Ca", 0.4005, 0.3649, 0.0107], ["O", 0.637, 0.3702, 0.6581], ["Sr", 0.1996, 0.2052, 0.2867], ["Ca", 0.2321, 0.8375, 0.7016], ["O", 0.2666, 0.7272, 0.5809], ["O", 0.6111, 0.0942, 0.1021], ["O", 0.8727, 0.4176, 0.2865], ["O", 0.5946, 0.6309, 0.2023], ["Ca", 0.371, 0.415, 0.7229], ["O", 0.0238, 0.4081, 0.0452], ["O", 0.0648, 0.5408, 0.7851], ["Ca", 0.5458, 0.7538, 0.331], ["O", 0.0296, 0.5181, 0.5284], ["O", 0.9137, 0.3582, 0.8096], ["O", 0.4654, 0.216, 0.9269], ["O", 0.3925, 0.7982, 0.2419], ["O", 0.559, 0.355, 0.1387], ["O", 0.9305, 0.7315, 0.9907], ["Sr", 0.8197, 0.8479, 0.3229], ["Sr", 0.0264, 0.771, 0.164], ["Ca", 0.1926, 0.1875, 0.0206], ["O", 0.2799, 0.3671, 0.8736], ["Sr", 0.9722, 0.288, 0.1789], ["O", 0.4355, 0.857, 0.9465], ["O", 0.2867, 0.2922, 0.1266], ["Ca", 0.8278, 0.4049, 0.9646], ["O", 0.8667, 0.6726, 0.2449], ["Sr", 0.256, 0.4345, 0.4201], ["O", 0.0782, 0.1316, 0.1471], ["Sr", 0.632, 0.5125, 0.5395], ["Ca", 0.4196, 0.6483, 0.5399], ["Sr", 0.4578, 0.7048, 0.0705], ["Sr", 0.0608, 0.2795, 0.6829], ["Sr", 0.1092, 0.0731, 0.5243], ["O", 0.9054, 0.3285, 0.5718], ["Ca", 0.9564, 0.5325, 0.1521], ["O", 0.7123, 0.1423, 0.587], ["O", 0.6247, 0.4245, 0.3696], ["Ca", 0.1884, 0.836, 0.4547], ["O", 0.1398, 0.8312, 0.8446], ["O", 0.7726, 0.8765, 0.716], ["Ca", 0.6884, 0.0305, 0.4509], ["O", 0.6373, 0.3988, 0.9078], ["Sr", 0.17, 0.5664, 0.6367], ["O", 0.0209, 0.1985, 0.3899], ["O", 0.9493, 0.1019, 0.6598], ["O", 0.4713, 0.5458, 0.6726], ["O", 0.115, 0.7403, 0.339], ["Ca", 0.3098, 0.2353, 0.5646], ["O", 0.1205, 0.6101, 0.118], ["O", 0.2042, 0.1455, 0.666], ["O", 0.8623, 0.7674, 0.4917], ["Sr", 0.9727, 0.6468, 0.4104], ["O", 0.7563, 0.5844, 0.675], ["Ca", 0.196, 0.4483, 0.1301], ["Ca", 0.8732, 0.852, 0.8777], ["Ca", 0.6064, 0.5035, 0.0459], ["Ca", 0.0916, 0.3952, 0.8851], ["O", 0.352, 0.2736, 0.3978], ["O", 0.8196, 0.2501, 0.0619], ["Ca", 0.2603, 0.8896, 0.9584], ["Sr", 0.5946, 0.8116, 0.8545], ["O", 0.0886, 0.2149, 0.8724], ["Ca", 0.0023, 0.042, 0.2991], ["O", 0.3786, 0.5294, 0.1138], ["Ca", 0.9167, 0.4978, 0.678], ["O", 0.4325, 0.2542, 0.6804], ["O", 0.599, 0.6458, 0.9357], ["O", 0.7323, 0.1806, 0.8403], ["Ca", 0.787, 0.2912, 0.6965], ["Sr", 0.4495, 0.047, 0.0039], ["O", 0.1724, 0.9948, 0.3654], ["Ca", 0.78, 0.0542, 0.7343], ["O", 0.9175, 0.9417, 0.1786], ["O", 0.7809, 0.5165, 0.0877], ["Sr", 0.2641, 0.6608, 0.249], ["O", 0.6394, 0.9022, 0.3372], ["O", 0.2577, 0.0568, 0.9204], ["Sr", 0.7078, 0.2999, 0.2569], ["O", 0.6091, 0.1544, 0.3526], ["Ca", 0.278, 0.936, 0.2302], ["Sr", 0.4465, 0.2323, 0.2342], ["Sr", 0.9239, 0.906, 0.588], ["O", 0.8711, 0.0082, 0.4296], ["Ca", 0.7448, 0.5432, 0.2684], ["Ca", 0.9086, 0.196, 0.9084], ["Ca", 0.4882, 0.4962, 0.2637], ["O", 0.1677, 0.8822, 0.1039], ["O", 0.2355, 0.3881, 0.607], ["O", 0.3759, 0.5686, 0.3834], ["Sr", 0.777, 0.0187, 0.057], ["O", 0.5857, 0.6965, 0.4972], ["O", 0.926, 0.0176, 0.9119], ["O", 0.115, 0.9103, 0.6002], ["Ca", 0.6218, 0.5292, 0.7857]]}, "run_times": ["r²SCAN and HSE06 on the channel's crystal in our DFT code (4 atoms): 11 s on 16 vCPUs (Intel Xeon).", "melt, quench and vibrations of the glass with PET-MAD, 6 runs (110 atoms): 2,472 to 2,746 s each on 4 vCPUs (AMD EPYC).", "r²SCAN relaxation of the glass in our DFT code, 6 runs (110 atoms): 122 to 479 s each on 16 vCPUs (AMD EPYC, Intel Xeon).", "levels of the glass in our DFT code, once with HSE06 and twice with dielectric-dependent PBE0, 6 runs (110 atoms): 373 to 615 s each on 16 vCPUs (AMD EPYC, Intel Xeon).", "melt and quench of the insulator on the channel with PET-MAD, 10 runs (287 atoms): 620 to 2,067 s each on 16 vCPUs (AMD EPYC, Intel Xeon).", "r²SCAN relaxation of the stack in our DFT code, 10 runs (377 atoms): 573 to 1,447 s each on 16 vCPUs (AMD EPYC, Intel Xeon)."]}